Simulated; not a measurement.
{"formula": "Ba2IrAu3Sn4", "space_group": "P-4m2", "property": "Mössbauer parameters", "of": {"nucleus": "197Au"}, "method": {"name": "r²SCAN", "program": "dft", "known_error": "Those of linear gold(I) were 11 to 38% too small, and those of square-planar gold(III) up to 1.9 mm/s off, most of all where the measured one is near zero."}, "notes": ["Spin–orbit coupling is left out, which can move the gradients at and beside Ir, Au and Sn. In our tests it moved some heavy elements' by next to nothing, and Bi's in Bi₂Se₃ by over half.", "Where the asymmetry is near 1, the signs and Vzz's axis say little.", "The line was fitted to shifts from −1.47 to +2.45 mm/s, so one outside that range may be further off."], "caution": "Some of these results are doubtful; see the notes after them.", "structure": {"cell": {"a": 4.785, "c": 11.17}, "sites": [["Ba", "2g", 0, 0.5, 0.2426], ["Ir", "1a", 0, 0, 0], ["Au", "1b", 0.5, 0.5, 0], ["Au", "2g", 0, 0.5, 0.6357], ["Sn", "1c", 0.5, 0.5, 0.5], ["Sn", "1d", 0, 0, 0.5], ["Sn", "2g", 0, 0.5, 0.8853]], "relaxed_in": "r²SCAN", "starting_structure": "a calculated one from the Alexandria database"}, "values": {"sites": {"Au1": {"isomer_shift_mm_per_s": null, "quadrupole_splitting_mm_per_s": 0.65, "Vzz_1e21_V_per_m2": 6.11, "asymmetry": 0, "Vzz_axis": "along c"}, "Au2": {"isomer_shift_mm_per_s": null, "quadrupole_splitting_mm_per_s": -0.28, "Vzz_1e21_V_per_m2": -2.38, "asymmetry": 0.89, "Vzz_axis": "along c (towards a neighbouring Sn)"}}}, "ground_state": {"method": "r²SCAN", "program": "dft", "energy_above_hull_meV_per_atom": 56, "magnetic_order": "none"}, "notes_on_the_results": {"notes": ["The parameters are for atoms at rest. Velocities are for the γ ray of 77.3 keV. The splitting has the sign of eQVzz, for the ground level's tabulated quadrupole moment Q of +547 mb (Stone, IAEA, INDC(NDS)-0833, 2021). A site's number counts its element's sites in the structure's order.", "At Au1 the isomer shift comes out as +2.88 mm/s.", "At Au1, a coarser mesh of k-points changes the quadrupole splitting by 0.04 mm/s.", "At Au2 the isomer shift comes out as +3.32 mm/s.", "At Au2, a coarser mesh of k-points changes the quadrupole splitting by 0.06 mm/s.", "By Löwdin's projections in the DFT code, Au1's d orbitals hold 9.63 electrons, and dxy + dx²−y² − (dxz + dyz)/2 − dz² is −0.01, with z along the axis of Vzz; Au2's d orbitals hold 9.63 electrons, and dxy + dx²−y² − (dxz + dyz)/2 − dz² is −0.01, with z along the axis of Vzz. These counts move charge from anions to cations, so they compare only between sites with like neighbours, and to about 0.03 electron. A positive imbalance makes Vzz more positive, but uneven p orbitals, which aren't counted, often outweigh it.", "The isomer shift is against a source in Pt, from the density at the nucleus by a straight line that is fitted to the measured shifts of 12 sites. It misses those by nearly a fifth of their range, so the shift isn't given as a value."]}, "run_times": {"this_property": ["r²SCAN single point with electric field gradients (10 atoms, 1,440 k-points): 2.3 min on 4 vCPUs (Intel Xeon).", "r²SCAN single point with electric field gradients on a coarser k-mesh as a check (10 atoms, 726 k-points): 61 s on 4 vCPUs (Intel Xeon).", "r²SCAN single point (10 atoms, 384 k-points): 65 s on 4 vCPUs (Intel Xeon).", "Together these used 18 vCPU-minutes."]}}